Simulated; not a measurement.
{"formula": "ScMgSi", "space_group": "Pnma", "property": "magnetic ordering temperature, exchange couplings and magnons", "method": {"name": "r²SCAN linear response, with a classical Monte Carlo", "program": "The DFT code and UppASD 6.0.2"}, "notes": ["The spins are turned slightly, with all the electrons free to relax, and the energy is mapped on E = −Σ J e·e over pairs of unit vectors, so a positive J favours parallel spins.", "The model leaves out anisotropy, which can hold a collinear order against a small gain.", "The Curie–Weiss temperature is much rougher than an ordering temperature, and can have the wrong sign where couplings compete.", "A coupling's neighbours are the number of such pairs that an atom of its first site has, on average."], "caution": "Some of these results are doubtful; see the notes after them.", "structure": {"cell": {"a": 6.792, "b": 4.06, "c": 8.286}, "sites": [["Sc", "4c", 0.0346, 0.25, 0.1713], ["Mg", "4c", 0.1439, 0.25, 0.5597], ["Si", "4c", 0.2501, 0.25, 0.8706]], "relaxed_in": "r²SCAN", "starting_structure": "a calculated one from the Alexandria database"}, "values": {"curie_temperature_K": null, "mean_field_temperature_K": null, "curie_weiss_temperature_K": 64, "model_keeps_the_order": false, "magnon_bandwidth_meV": null, "mean_spins_with_what_they_induce_μB": {"Sc": 0.31}, "chief_couplings": [{"pair": "Sc–Sc", "distance_Å": 3.52, "neighbours": 2, "J_meV": 4.11}, {"pair": "Sc–Sc", "distance_Å": 3.64, "neighbours": 2, "J_meV": 2.1}, {"pair": "Sc–Sc", "distance_Å": 4.06, "neighbours": 2, "J_meV": 1.43}, {"pair": "Sc–Sc", "distance_Å": 5.46, "neighbours": 8, "J_meV": 0.89}, {"pair": "Sc–Sc", "distance_Å": 5.83, "neighbours": 2, "J_meV": 0.71}, {"pair": "Sc–Sc", "distance_Å": 7.76, "neighbours": 2, "J_meV": -0.82}]}, "ground_state": {"method": "r²SCAN", "program": "dft", "energy_above_hull_meV_per_atom": 81, "magnetic_order": "ferromagnetic", "kind_of_order_is_decided_in_this_method": false}, "notes_on_the_results": {"notes": ["No d or f shell in it has a moment of over 0.25 μB, so the model takes the atoms with the largest moments for its spins. Such moments needn't act as rigid spins, so its temperatures may be far off.", "In this calculation it is a metal.", "All of one atom's couplings add up to: Sc +16.7 meV. The model fades them out between 12 and 24 Å, and each sum is of the faded ones, though the chief couplings are given whole. Couplings that aren't listed change these sums markedly.", "Cooled in UppASD, the model ends in a spiral with a period of about 22 Å, 1.6 meV per spin below this order. That gain is 16.1% of the cooled state's energy. In that state the Sc–Sc pairs at 3.52 Å that are parallel in this order have a mean cosine of +0.72, and the Sc–Sc pairs at 5.46 Å that are parallel in this order have a mean cosine of +0.68.", "In a classical Monte Carlo (UppASD) the cooled state orders at 49 K, against 77 K in mean field. Since that state isn't the collinear order that was calculated, neither of its temperatures is given as a value. Couplings from small turns may not hold so far from the calculated order, so they suggest only that turning some spins would lower it. Moments this small change their size as they turn, which the model leaves out, so the temperatures may be wrong by a factor of two or more.", "The response is on a k-mesh of 432 points, with a smearing of 0.1 eV.", "A metal's distant couplings converge slowly. In our test on 142 metals of up to 16 atoms, by the force theorem, a k-mesh 1.5 times as fine, with the couplings faded out by 36 Å, changed the mean-field temperature by a median 1%. It changed those stiffnesses and magnon speeds that we would give as values by a median 3%, and one in ten by over 14%, and it reversed the order's stability against small turns in 9 of the metals.", "The remaining notes are on the crystal's structure and ground state.", "The magnetic order is undecided, since the lowest states are too close to rank with confidence. DFT often gives a metal weak moments that the real one lacks, so this one's may not be real."]}, "run_times": {"this_property": ["r²SCAN single point (12 atoms, 60 k-points, spin-polarised, light settings): 17 s on 4 vCPUs (Intel Xeon).", "r²SCAN single point with exchange couplings (12 atoms, 432 k-points, spin-polarised): 9.3 min on 16 vCPUs (Intel Xeon).", "UppASD, classical Heisenberg Monte Carlo temperature scan with the model's ground state (4 spins and 2,028 couplings per cell, supercells of some thousands of spins): 10 min on 2 vCPUs (AMD EPYC).", "Together these used 2.8 vCPU-hours."]}}